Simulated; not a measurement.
{"formula": "V4WPt5", "space_group": "P4/mmm", "property": "orbital make-up of the electronic states", "method": {"name": "r²SCAN, with Löwdin's projections of the states", "program": "our DFT code", "known_error": "In our tests on 61 crystals, our DFT code and VASP agreed within 0.05 eV on a centre and 1 point on a share nine times in ten, but another choice of orbitals often changes a share by 10 to 60% of itself, and typically moves a centre by 0.1 eV, or by 0.3 for an early metal's d and 0.7 for a metal's p."}, "notes": ["Our DFT code projects the states on free atoms' orbitals, made orthogonal by Löwdin's method, and our own script averages over energy, so counts and shares are approximate.", "A shell's centre is the mean energy of the middle 80% of its filled states, over all its element's atoms, and its marks are the means around their 10% and 90% points. Its count includes its share of the bonds, so a formally empty shell has one too.", "Energies are from the Fermi level, and states are counted down to −12 eV, or −17 for V 3d and W 5d. A shell may have gaps between its marks, so its centre is a mean and needn't be a level. Weight in a distant band can pull a mark far out, and the centre too.", "Densities of states are of both spins, and are converged to about 5%, except beside narrow peaks and in dips. Those at the Fermi level are averaged over about 0.1 eV, so beside a steep edge they take in its tail.", "The rest of the states lies in shells that aren't named, such as most elements' outer s, or in no orbital, as between the atoms. Most metals' empty p shells aren't projected on, so their neighbours' counts and shares take in part of that weight.", "These states are calculated without spin–orbit coupling, which would split Pt 5d and W 5d."], "caution": "The crystal's structure or ground state is in some doubt; see the notes after the results.", "structure": {"cell": {"a": 2.713, "c": 19.697}, "sites": [["V", "2g", 0, 0, 0.2049], ["V", "2g", 0, 0, 0.4017], ["W", "1a", 0, 0, 0], ["Pt", "1d", 0.5, 0.5, 0.5], ["Pt", "2h", 0.5, 0.5, 0.103], ["Pt", "2h", 0.5, 0.5, 0.3047]], "relaxed_in": "r²SCAN", "starting_structure": "a calculated one from the Alexandria database"}, "values": {"filled_shells": {"V 3d": {"electrons_per_atom": 3.9, "centre_eV": -1.77, "lower_mark_eV": -5.2, "upper_mark_eV": -0.3}, "W 5d": {"electrons_per_atom": 5.0, "centre_eV": -3.34, "lower_mark_eV": -6.7, "upper_mark_eV": -0.7}, "Pt 5d": {"electrons_per_atom": 8.8, "centre_eV": -4.35, "lower_mark_eV": -6.3, "upper_mark_eV": -2.1}}, "states_at_the_fermi_level_per_eV_per_atom": 0.76, "mean_states_per_eV_per_atom_in_ranges_from_the_fermi_level": {"−1.5 to 0 eV": 0.95, "−0.3 to 0 eV": 0.73, "0 to 0.3 eV": 0.72, "0 to 1.5 eV": 0.77}, "shares_at_the_fermi_level_percent": {"V 3d": 69, "Pt 5d": 15, "W 5d": 7, "the rest": 8}, "states_at_the_fermi_level_per_eV_per_atom_of_its_element": {"V 3d": 1.32, "W 5d": 0.56, "Pt 5d": 0.23}}, "ground_state": {"method": "r²SCAN", "program": "our DFT code", "energy_above_hull_meV_per_atom": 47, "magnetic_order": "antiferromagnetic"}, "notes_on_the_results": {"notes": ["Within 1.5 eV of the Fermi level the density of states, per eV and atom and averaged over about 0.1 eV, is highest (1.26) at −0.70 eV. Within 1.5 eV of the Fermi level it is lowest (0.61) at +0.65 eV.", "The remaining notes are on the crystal's structure and ground state.", "Only some starts reach its moments, and DFT often gives such a metal moments that the real one lacks, so this one's may not be real."]}, "run_times": {"this_property": ["Our DFT code, r²SCAN single point with density of states (20 atoms, 243 k-points, 1,156-point k-mesh for the density of states, spin-polarised): 64 s on 16 vCPUs (AMD EPYC)."]}}